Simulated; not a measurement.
{"material": "amorphous SiO₂/largely crystalline HfO₂ with an oxide layer of 75% Li and 25% V", "family": "dipole layers between amorphous silica and largely crystalline hafnia", "design": {"dopant": "V", "codopant": "Li", "share": 75}, "added_cations_1e14_per_cm2": {"Li": 5.44, "V": 1.81}, "method": "Learned potentials made this structure. NEP89 quenched the two films, and PET-MAD relaxed them, and then, with every mass set to 25 u, melted the middle of the stack at 5000 K, held it at 3200 K for 4.5 ps, cooled it to 1400 K in 9 ps and then to 100 K, and relaxed it. r²SCAN at 500 eV (PAW, Γ point, dipole correction) then relaxed it for up to 12 steps, towards 0.12 eV/Å. Atoms tagged 0 stayed where the potentials put them, and those tagged 2 moved as one body. The undoped stacks' and crystalline oxides' values were calculated beforehand in the DFT code, with the same PAW files. A threshold shift is the vacuum step of a blank, which is the same stack with a layer of HfO₂, less this stack's.", "check_against_measurements": "This method missed its check: for six elements, differences between mean shifts were 0.32 V off, where 0.25 was allowed and predicting no change gives 0.44. That supports a large change's direction, and not its size. The other quantities are unchecked. No measured shift was compared for Li. No measured shift was compared for V.", "limits": "There is no silicon channel, gate metal or fixed charge, and the layer was put at the interface by hand. The potentials have no explicit long-range electrostatics. PET-MAD's energies favour large dipoles more than r²SCAN's do, so it probably exaggerates differences between layers. The slab's free faces can set its gap. The melt's height is fixed by an assumed volume for each oxide, which the added thickness mostly repeats.", "note": "This is one small glass. Its step scatters from glass to glass by 0.6 to 1.2 V, depending on the layer, so only the mean of many is a prediction. A state's shares are as the DFT code divides it among the atoms, and another division would give other shares.", "zero_of_the_shifts": "The blank only adds HfO₂ to HfO₂, which should shift nothing, yet its vacuum step lies 0.26 ± 0.05 V from that of the stack with no layer, for an unknown cause. So the zero of these shifts is unsure by about that much, and those from the blank were mostly more negative than the measured ones.", "threshold_shift_of_all_cells_V": {"mean": -0.813, "standard_error": 0.087, "cells": 126, "mean_from_the_stack_with_no_layer": -0.547}, "r2SCAN": {"vacuum_step_hafnia_less_silica_eV": -0.458, "slab_gap_eV": 2.085, "highest_filled_state_shares": {"Si": 0.0, "O": 0.93, "Hf": 0.04, "Li": 0.0, "V": 0.01}, "lowest_empty_state_shares": {"Si": 0.0, "O": 0.24, "Hf": 0.03, "Li": 0.0, "V": 0.73}, "threshold_shift_V": -0.503, "largest_force_left_eV_per_angstrom": 0.102, "dopants": {"Li": {"effective_coordination_number": 3.24, "oxygen_bond_angstrom": 1.975, "share_of_its_oxygens_on_Si": 0.61, "share_of_its_oxygens_on_Hf": 0.56}, "V": {"effective_coordination_number": 4.31, "oxygen_bond_angstrom": 1.743, "share_of_its_oxygens_on_Si": 0.11, "share_of_its_oxygens_on_Hf": 0.78}}, "Si_O_Si_bridges": 42, "oxygens_on_one_Si": 11, "O_O_bonds": 0}, "structure_from_the_learned_potentials": {"cell_angstrom": [10.5, 10.5, 28.0], "elements": "Si O Si O O Si Si O Si O O O O Si O Si O O O O Si O Si O O Si Si Si O O O O Si O O Si O O O Si O O O Si O Si O O O O O O O Si Si O O O O O O O Si Si Si O Si O O Si O O Hf Hf Hf Hf Hf O O O Hf Hf O Hf Hf O O O O O O Hf O O O O O O Hf Hf O Hf O O O O O O Hf O O O Hf O Hf O Hf Hf O O O O O Hf O Hf O O O O O Hf Hf O Hf Hf O O O O O O O O Li Li Li Li Li Li O O O O O V O O O V", "tags": "1111001010010000000001011110000101010010101000101011001100011111111100112221222221112211211212121111121211121212221211212212121212211221211121221111111111111111", "positions_angstrom": [[6.58, 4.774, 8.875], [4.895, 3.052, 13.933], [1.06, 2.04, 11.125], [0.969, 9.292, 12.652], [0.617, 8.298, 5.806], [5.634, 7.336, 8.487], [4.077, 4.463, 13.993], [6.863, 6.361, 8.936], [10.02, 9.176, 11.962], [8.092, 10.269, 7.883], [0.619, 5.64, 5.942], [5.154, 7.926, 9.92], [3.835, 1.949, 5.316], [0.667, 4.243, 6.772], [4.625, 6.351, 7.661], [8.202, 0.136, 6.288], [4.425, 3.103, 7.558], [7.179, 9.641, 5.476], [0.771, 4.534, 8.37], [8.822, 2.155, 8.517], [4.677, 1.736, 8.396], [5.658, 4.081, 9.875], [8.435, 2.931, 7.15], [2.433, 9.849, 9.807], [5.068, 5.631, 14.532], [2.665, 6.141, 11.729], [3.295, 0.404, 10.684], [1.352, 7.004, 6.402], [7.817, 1.752, 6.165], [5.42, 7.312, 5.315], [9.778, 3.491, 6.45], [10.302, 9.488, 10.372], [3.579, 0.453, 5.959], [1.572, 3.516, 11.187], [2.006, 3.444, 6.339], [4.728, 8.425, 11.447], [9.753, 10.49, 5.808], [1.272, 7.04, 8.036], [3.377, 7.579, 11.788], [5.799, 8.831, 5.881], [4.494, 10.048, 11.295], [2.869, 7.014, 5.854], [2.309, 1.107, 11.772], [7.788, 0.97, 8.931], [6.238, 1.427, 8.72], [0.658, 9.84, 6.304], [9.409, 5.007, 12.322], [2.009, 0.063, 5.749], [10.381, 6.277, 10.139], [0.725, 9.852, 7.913], [8.016, 0.844, 10.521], [8.942, 10.214, 12.598], [3.978, 0.544, 7.537], [3.627, 3.347, 6.162], [10.152, 6.267, 11.765], [0.797, 1.338, 9.663], [5.976, 8.555, 7.474], [4.214, 4.76, 5.563], [7.401, 4.099, 7.673], [1.195, 6.182, 12.405], [9.458, 7.681, 12.13], [3.878, 1.699, 9.822], [6.486, 5.856, 15.276], [1.123, 5.897, 9.201], [8.66, 1.204, 11.995], [3.572, 4.985, 12.48], [0.896, 10.227, 9.444], [6.979, 7.422, 15.099], [4.566, 9.791, 5.398], [4.319, 6.324, 6.058], [10.147, 1.912, 11.944], [2.489, 5.789, 10.114], [6.786, 4.337, 21.154], [9.374, 2.584, 22.252], [4.123, 9.586, 22.245], [2.241, 4.193, 16.921], [9.376, 9.584, 22.25], [8.227, 0.838, 22.678], [5.377, 6.085, 20.669], [2.656, 6.086, 20.865], [1.54, 4.337, 21.156], [5.255, 5.987, 18.575], [4.038, 4.458, 17.979], [10.326, 2.818, 18.604], [9.373, 6.083, 22.252], [5.418, 4.34, 22.629], [4.168, 7.852, 15.768], [1.331, 4.291, 18.981], [0.167, 7.839, 22.618], [1.626, 6.127, 17.063], [5.941, 0.433, 14.605], [1.54, 7.838, 21.148], [3.755, 9.921, 17.158], [8.226, 4.337, 22.68], [1.547, 8.414, 15.201], [0.166, 4.332, 22.626], [7.342, 4.5, 14.935], [1.331, 1.007, 19.043], [2.557, 8.048, 16.951], [5.412, 8.922, 14.657], [3.209, 2.19, 17.196], [6.789, 7.832, 21.15], [3.563, 9.834, 14.007], [2.653, 2.589, 20.868], [6.488, 0.776, 18.966], [1.251, 0.618, 14.745], [4.044, 7.661, 18.489], [0.128, 2.579, 20.67], [5.143, 2.646, 18.485], [7.908, 6.083, 20.858], [6.566, 7.781, 18.95], [5.374, 2.595, 20.669], [6.79, 0.837, 21.15], [2.653, 9.588, 20.857], [10.37, 9.58, 18.552], [5.416, 0.838, 22.617], [7.708, 0.651, 17.232], [5.186, 9.445, 18.554], [8.227, 7.83, 22.678], [6.465, 5.944, 16.954], [7.902, 2.589, 20.864], [2.976, 7.841, 22.675], [6.173, 2.241, 16.838], [4.124, 2.588, 22.255], [1.256, 7.902, 18.936], [1.537, 0.837, 21.151], [9.247, 7.851, 18.858], [2.976, 0.835, 22.676], [2.823, 4.311, 15.007], [0.125, 9.588, 20.665], [5.417, 7.837, 22.621], [7.91, 7.777, 17.247], [6.716, 2.259, 14.717], [2.976, 4.34, 22.685], [4.125, 6.088, 22.254], [10.464, 6.164, 18.449], [5.376, 9.583, 20.662], [6.434, 9.462, 16.929], [9.269, 1.019, 18.492], [6.324, 4.237, 19.076], [0.132, 6.082, 20.671], [3.962, 0.788, 19.124], [0.167, 0.832, 22.624], [7.899, 9.584, 20.868], [10.372, 1.643, 15.545], [3.52, 3.704, 10.692], [4.131, 1.152, 13.98], [0.533, 4.11, 12.64], [8.059, 4.227, 13.091], [8.261, 4.698, 16.895], [1.431, 9.869, 17.316], [9.24, 6.376, 16.832], [0.62, 2.995, 16.77], [8.983, 9.502, 16.973], [7.746, 2.175, 12.915], [1.834, 9.703, 14.141], [9.238, 4.411, 18.552], [5.668, 8.302, 12.738], [8.429, 1.691, 15.7], [2.725, 0.703, 17.899]]}, "structure_after_r2SCAN": {"cell_angstrom": [10.5, 10.5, 28.0], "elements": "Si O Si O O Si Si O Si O O O O Si O Si O O O O Si O Si O O Si Si Si O O O O Si O O Si O O O Si O O O Si O Si O O O O O O O Si Si O O O O O O O Si Si Si O Si O O Si O O Hf Hf Hf Hf Hf O O O Hf Hf O Hf Hf O O O O O O Hf O O O O O O Hf Hf O Hf O O O O O O Hf O O O Hf O Hf O Hf Hf O O O O O Hf O Hf O O O O O Hf Hf O Hf Hf O O O O O O O O Li Li Li Li Li Li O O O O O V O O O V", "tags": "1111001010010000000001011110000101010010101000101011001100011111111100112221222221112211211212121111121211121212221211212212121212211221211121221111111111111111", "positions_angstrom": [[6.594, 4.771, 8.887], [4.823, 2.815, 13.643], [1.068, 1.99, 11.178], [0.984, 9.2, 12.47], [0.617, 8.298, 5.806], [5.634, 7.336, 8.487], [4.025, 4.226, 13.739], [6.863, 6.361, 8.936], [10.0, 9.038, 11.875], [8.092, 10.269, 7.883], [0.619, 5.64, 5.942], [5.142, 7.944, 9.88], [3.835, 1.949, 5.316], [0.667, 4.243, 6.772], [4.625, 6.351, 7.661], [8.202, 0.136, 6.288], [4.425, 3.103, 7.558], [7.179, 9.641, 5.476], [0.771, 4.534, 8.37], [8.822, 2.155, 8.517], [4.677, 1.736, 8.396], [5.668, 4.068, 9.875], [8.435, 2.931, 7.15], [2.42, 9.812, 9.82], [4.995, 5.351, 14.373], [2.726, 6.11, 11.636], [3.298, 0.378, 10.666], [1.352, 7.004, 6.402], [7.817, 1.752, 6.165], [5.42, 7.312, 5.315], [9.778, 3.491, 6.45], [10.248, 9.365, 10.284], [3.579, 0.453, 5.959], [1.566, 3.468, 11.215], [2.006, 3.444, 6.339], [4.75, 8.409, 11.406], [9.753, 10.49, 5.808], [1.272, 7.04, 8.036], [3.407, 7.552, 11.737], [5.799, 8.831, 5.881], [4.516, 10.038, 11.272], [2.869, 7.014, 5.854], [2.353, 1.073, 11.792], [7.788, 0.97, 8.931], [6.238, 1.427, 8.72], [0.658, 9.84, 6.304], [9.589, 4.856, 12.384], [2.009, 0.063, 5.749], [10.396, 6.213, 10.154], [0.725, 9.852, 7.913], [8.054, 0.759, 10.485], [8.931, 10.066, 12.537], [3.978, 0.544, 7.537], [3.627, 3.347, 6.162], [10.22, 6.155, 11.786], [0.778, 1.277, 9.723], [5.976, 8.555, 7.474], [4.214, 4.76, 5.563], [7.401, 4.099, 7.673], [1.286, 6.15, 12.368], [9.462, 7.547, 12.129], [3.866, 1.685, 9.812], [6.44, 5.601, 15.028], [1.125, 5.889, 9.184], [8.693, 1.07, 11.956], [3.63, 4.888, 12.258], [0.877, 10.175, 9.455], [6.957, 7.144, 14.842], [4.566, 9.791, 5.398], [4.319, 6.324, 6.058], [10.18, 1.76, 12.006], [2.515, 5.766, 10.036], [6.692, 4.02, 20.816], [9.28, 2.267, 21.915], [4.029, 9.269, 21.908], [2.158, 3.889, 16.588], [9.282, 9.266, 21.912], [8.133, 0.52, 22.34], [5.283, 5.768, 20.332], [2.562, 5.769, 20.527], [1.446, 4.02, 20.819], [5.161, 5.701, 18.255], [3.956, 4.184, 17.622], [10.248, 2.504, 18.264], [9.279, 5.766, 21.914], [5.324, 4.022, 22.291], [4.144, 7.525, 15.566], [1.258, 3.968, 18.64], [0.073, 7.522, 22.281], [1.545, 5.813, 16.74], [5.912, 0.251, 14.406], [1.446, 7.52, 20.811], [3.706, 9.647, 16.818], [8.132, 4.02, 22.343], [1.512, 8.115, 14.931], [0.072, 4.015, 22.289], [7.298, 4.254, 14.684], [1.25, 0.717, 18.696], [2.484, 7.71, 16.696], [5.375, 8.72, 14.567], [3.142, 1.908, 16.882], [6.695, 7.515, 20.813], [3.559, 9.611, 13.866], [2.559, 2.272, 20.531], [6.402, 0.439, 18.625], [1.236, 0.352, 14.666], [3.947, 7.38, 18.237], [0.034, 2.262, 20.333], [5.028, 2.375, 18.17], [7.814, 5.766, 20.521], [6.482, 7.497, 18.622], [5.28, 2.278, 20.331], [6.696, 0.52, 20.813], [2.559, 9.27, 20.519], [10.285, 9.274, 18.231], [5.322, 0.521, 22.28], [7.648, 0.359, 16.914], [5.108, 9.148, 18.233], [8.133, 7.512, 22.34], [6.43, 5.662, 16.692], [7.808, 2.271, 20.526], [2.882, 7.523, 22.338], [6.103, 2.003, 16.575], [4.03, 2.271, 21.917], [1.169, 7.554, 18.621], [1.443, 0.519, 20.813], [9.173, 7.537, 18.536], [2.882, 0.518, 22.338], [2.682, 4.044, 14.632], [0.031, 9.271, 20.327], [5.323, 7.52, 22.284], [7.858, 7.468, 16.936], [6.634, 2.081, 14.512], [2.882, 4.023, 22.348], [4.031, 5.77, 21.917], [10.387, 5.84, 18.123], [5.282, 9.265, 20.324], [6.357, 9.156, 16.582], [9.188, 0.701, 18.191], [6.21, 3.945, 18.754], [0.038, 5.765, 20.334], [3.863, 0.481, 18.816], [0.073, 0.515, 22.287], [7.805, 9.267, 20.531], [10.292, 1.449, 15.182], [3.509, 3.666, 10.632], [4.155, 0.916, 13.594], [0.849, 4.19, 12.844], [8.208, 3.984, 12.995], [8.206, 4.387, 16.601], [1.396, 9.513, 17.072], [9.178, 6.054, 16.511], [0.538, 2.718, 16.428], [8.912, 9.208, 16.65], [7.735, 2.056, 12.781], [1.835, 9.479, 13.989], [9.154, 4.087, 18.248], [5.742, 8.208, 12.629], [8.38, 1.5, 15.479], [2.656, 0.403, 17.577]]}, "run_times": ["melt and quench of 2 cells with the learned potential PET-MAD, 64 runs (160 atoms): 2,052 to 5,844 s each on 4 vCPUs (AMD EPYC, Intel Xeon).", "r²SCAN relaxation, 127 runs (160 atoms): 99 to 671 s each on 16 vCPUs (AMD EPYC, Intel Xeon).", "HSE06 single point, 4 runs (160 atoms): 463 to 882 s each on 16 vCPUs (AMD EPYC, Intel Xeon)."]}